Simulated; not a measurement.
{"formula": "NaGdTe4", "space_group": "P4/nbm", "property": "electric field gradients and quadrupole couplings", "method": {"name": "r²SCAN+rVV10", "program": "dft", "known_error": "In our tests on 74 crystals, none a known magnet or with a U, 83 quadrupole couplings lay typically 10% from the measured ones, but small ones can be far off, and in four salts with nearly degenerate d orbitals Fe's Mössbauer splittings were mostly 1.6 to 3 times too large."}, "notes": ["The gradients are for atoms at rest. Vzz is the tensor's principal value of largest size. A coupling is the size of eQVzz/h, for the isotope's tabulated quadrupole moment Q (Stone, IAEA, INDC(NDS)-0833, 2021).", "Spin–orbit coupling is left out, which can move the gradients at and beside Gd and Te. In our tests it moved some heavy elements' by next to nothing, and Bi's in Bi₂Se₃ by over half.", "The gradient at Gd is less sure than the known error says: in our tests on three metals, Gd's was 0.4 to 1.6 times the measured one.", "The gradients are those of the magnetic state, whose order, uneven filling of the orbitals or slight distortion can give a site a gradient or an asymmetry that the structure's symmetry forbids. Where it makes a site's atoms differ, the largest is given. An NQR line leaves out the hyperfine field of that order, which would split it.", "The remaining notes are on the crystal's structure and ground state.", "r²SCAN+rVV10 can choose the wrong magnetic order, or give one to a crystal that really has none."], "caution": "The crystal's structure or ground state is in some doubt; see the notes after the results.", "structure": {"origin_choice": 2, "cell": {"a": 6.806, "c": 7.957}, "sites": [["Na", "2a", 0.25, 0.25, 0], ["Gd", "2b", 0.25, 0.25, 0.5], ["Te", "8m", 0.1049, 0.8951, 0.2639]], "relaxed_in": "r²SCAN+rVV10", "starting_structure": "a calculated one, made by putting other elements into a structure from the Materials Project or the Crystallography Open Database and relaxing it with the learned potential PET-OMat"}, "values": {"sites": {"Na": {"Vzz_1e21_V_per_m2": 0.076, "asymmetry": 0.02, "Vzz_axis": "along c", "isotope": "23Na", "quadrupole_coupling_size_MHz": 0.19, "highest_NQR_line_MHz": 0.095}, "Gd": {"Vzz_1e21_V_per_m2": 2.98, "asymmetry": 0.01, "isotope": "155Gd", "quadrupole_coupling_size_MHz": 91.4, "highest_NQR_line_MHz": 45.7}, "Te": {"Vzz_1e21_V_per_m2": 70.8, "asymmetry": 0.23}}}, "ground_state": {"method": "r²SCAN+rVV10", "program": "dft", "energy_above_hull_meV_per_atom": 17, "magnetic_order": "antiferromagnetic"}, "notes_on_the_results": {"notes": ["The remaining notes are on the crystal's structure and ground state.", "In r²SCAN+rVV10, a gap as narrow as this crystal's is often half the real one, or less."]}, "run_times": {"this_property": ["r²SCAN+rVV10 single point with electric field gradients (24 atoms, 48 k-points, spin-polarised): 57 s on 16 vCPUs (Intel Xeon)."]}}